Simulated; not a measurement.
{"series": "Loss of a proton from M(III) with 1 × malonate, at a net charge of 0", "what_changes": "the element M", "about": "These values are gathered from the members' own records, and the series may have further members that aren't given here. A pair of members is compared in the methods that have both. The methods disagree on it if two put it in opposite orders, each by more than any stated margin, and it's otherwise too close to tell if one is within that margin. Signs are counted likewise. A percentage is null where the mean size is within the margin. Agreement between methods doesn't show that they're right.", "quantities": [{"quantity": "pKa, with 12 outer waters", "methods_and_checks": ["Single points in def2-TZVPD and SMD water, with any CCSD(T) in a local approximation (DLPNO) and near its basis limit, on B3LYP-D4's structures and vibrations of the lowest forms that a learned potential proposed, at 25 °C. Any CCSD(T) has ωB97M-V's outer waters. All methods share their arrangements, which scatter by about 6 kJ/mol a solute, so small differences between members may be chance. Against 183 pKa values of complexes and oxoacids that were measured, or follow from measured constants, ωB97M-V's values with 12 outer waters were 1.6 powers of ten off on average (26% of their mean size), with a mean error of −0.3. The other methods' average misses were: PBE0-D3(BJ) 2.2, r²SCAN-D4 2.6, CCSD(T) 2.1 (on 81). Between like-charged cases that differ only in the ion or the ligand, the 1548 changes were off by 55% of their measured mean size, and 90% of the 1221 of a power of ten or more had the right sign. Within one oxidation state, the 563 changes were off by 80% of their measured mean size, and 85% of the 362 of a power of ten or more had the right sign. The check of ωB97M-V, whose marks were 2 powers of ten, 50% and 85%, was missed. "], "members": [{"member": "B", "note": "[B(C₃H₃O₄)(OH)₂(H₂O)] ⇌ [B(C₃H₂O₄)(OH)₂]⁻ + H₂O + H⁺.", "ωB97M-V": -3.3, "PBE0-D3(BJ)": -3.7, "r²SCAN-D4": -3.4, "CCSD(T)": -3.3}, {"member": "As", "note": "[As(C₃H₃O₄)(OH)₂] ⇌ [As(C₃H₂O₄)(OH)₂]⁻ + H⁺.", "ωB97M-V": 1.9, "PBE0-D3(BJ)": 0.9, "r²SCAN-D4": 0.4}, {"member": "Sb", "note": "[Sb(C₃H₂O₄)(OH)(H₂O)₂] ⇌ [Sb(C₃H₂O₄)(OH)₂(H₂O)]⁻ + H⁺.", "ωB97M-V": 5.6, "PBE0-D3(BJ)": 5.6, "r²SCAN-D4": 5.9}], "agreement": {"margin": 0.5, "all methods": {"on_each_member's_sign": {"agree": 2, "disagree": 0, "too_close_to_tell": 1}, "on_each_pair's_order": {"agree": 3, "disagree": 0}}, "PBE0-D3(BJ) against ωB97M-V": {"on_each_member's_sign": {"agree": 3, "disagree": 0}, "on_each_pair's_order": {"agree": 3, "disagree": 0}, "mean_difference": -0.467, "mean_absolute_difference_as_percent_of_the_mean_size": 13.0, "mean_absolute_difference_in_changes_between_members_as_percent_of_their_mean_size": 11.2}, "r²SCAN-D4 against ωB97M-V": {"on_each_member's_sign": {"agree": 2, "disagree": 0, "too_close_to_tell": 1}, "on_each_pair's_order": {"agree": 3, "disagree": 0}, "mean_difference": -0.433, "mean_absolute_difference_as_percent_of_the_mean_size": 17.6, "mean_absolute_difference_in_changes_between_members_as_percent_of_their_mean_size": 20.2}}}, {"quantity": "pKa, with no outer waters", "methods_and_checks": ["Single points in def2-TZVPD and SMD water, with any CCSD(T) in a local approximation (DLPNO) and near its basis limit, on B3LYP-D4's structures and vibrations of the lowest forms that a learned potential proposed, at 25 °C. Each species' form was chosen by ωB97M-V, allowing for outer waters, and so needn't be its lowest without them, or in another method. Against 184 pKa values of complexes and oxoacids that were measured, or follow from measured constants, ωB97M-V's values with no outer waters were 3.7 powers of ten off on average (61% of their mean size), with a mean error of −1.6. The other methods' average misses were: PBE0-D3(BJ) 3.7, r²SCAN-D4 3.6, LC-ωPBE-D3(BJ) 3.8, CCSD(T) 4.3 (on 98). Between like-charged cases that differ only in the ion or the ligand, the 1583 changes were off by 91% of their measured mean size, and 87% of the 1256 of a power of ten or more had the right sign. Within one oxidation state, the 564 changes were off by 118% of their measured mean size, and 85% of the 363 of a power of ten or more had the right sign. The check of ωB97M-V, whose marks were 2 powers of ten, 50% and 85%, was missed. "], "members": [{"member": "B", "note": "[B(C₃H₃O₄)(OH)₂(H₂O)] ⇌ [B(C₃H₂O₄)(OH)₂]⁻ + H₂O + H⁺.", "ωB97M-V": -7.8, "PBE0-D3(BJ)": -5.1, "r²SCAN-D4": -5.4, "LC-ωPBE-D3(BJ)": -6.1, "CCSD(T)": -6.2}, {"member": "As", "note": "[As(C₃H₃O₄)(OH)₂] ⇌ [As(C₃H₂O₄)(OH)₂]⁻ + H⁺.", "ωB97M-V": 5.3, "PBE0-D3(BJ)": 8.0, "r²SCAN-D4": 6.6, "LC-ωPBE-D3(BJ)": 8.2, "CCSD(T)": 8.0}, {"member": "Sb", "note": "[Sb(C₃H₂O₄)(OH)(H₂O)] + H₂O ⇌ [Sb(C₃H₂O₄)(OH)₂(H₂O)]⁻ + H⁺.", "ωB97M-V": 4.9, "PBE0-D3(BJ)": 7.5, "r²SCAN-D4": 5.6, "LC-ωPBE-D3(BJ)": 8.2, "CCSD(T)": 7.8}], "agreement": {"margin": 0.5, "all methods": {"on_each_member's_sign": {"agree": 3, "disagree": 0}, "on_each_pair's_order": {"agree": 2, "disagree": 0, "too_close_to_tell": 1}}, "PBE0-D3(BJ) against ωB97M-V": {"on_each_member's_sign": {"agree": 3, "disagree": 0}, "on_each_pair's_order": {"agree": 2, "disagree": 0, "too_close_to_tell": 1}, "mean_difference": 2.67, "mean_absolute_difference_as_percent_of_the_mean_size": 44.4, "mean_absolute_difference_in_changes_between_members_as_percent_of_their_mean_size": 0.8}, "r²SCAN-D4 against ωB97M-V": {"on_each_member's_sign": {"agree": 3, "disagree": 0}, "on_each_pair's_order": {"agree": 2, "disagree": 0, "too_close_to_tell": 1}, "mean_difference": 1.47, "mean_absolute_difference_as_percent_of_the_mean_size": 24.4, "mean_absolute_difference_in_changes_between_members_as_percent_of_their_mean_size": 13.0}, "LC-ωPBE-D3(BJ) against ωB97M-V": {"on_each_member's_sign": {"agree": 3, "disagree": 0}, "on_each_pair's_order": {"agree": 2, "disagree": 0, "too_close_to_tell": 1}, "mean_difference": 2.63, "mean_absolute_difference_as_percent_of_the_mean_size": 43.9, "mean_absolute_difference_in_changes_between_members_as_percent_of_their_mean_size": 12.2}, "CCSD(T) against ωB97M-V": {"on_each_member's_sign": {"agree": 3, "disagree": 0}, "on_each_pair's_order": {"agree": 2, "disagree": 0, "too_close_to_tell": 1}, "mean_difference": 2.4, "mean_absolute_difference_as_percent_of_the_mean_size": 40.0, "mean_absolute_difference_in_changes_between_members_as_percent_of_their_mean_size": 9.9}}}]}